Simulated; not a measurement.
{"series": "Core levels after adsorption of AlCl3 on hydroxylated SiO₂", "what_changes": "its form and face", "about": "These values are gathered from the members' own records, and the series may have further members that aren't given here. A pair of members is compared in the methods that have both. The methods disagree on it if two put it in opposite orders, each by more than any stated margin, and it's otherwise too close to tell if one is within that margin. Signs are counted likewise. A percentage is null where the mean size is within the margin. Agreement between methods doesn't show that they're right.", "quantities": [{"quantity": "Al 2p3/2 binding energy from the clean face's vacuum level, in eV", "methods_and_checks": ["Plane-wave PAW DFT in VASP 6.6.1, as the difference of total energies with and without a core hole, corrected on a surface for the hole's periodic images. Each functional takes the same structure, which r²SCAN+rVV10 in our DFT code relaxed, mostly from a learned potential's proposal. Each element's binding energies are tied to one measured line, so the functionals' agreement on their size shows little, and it's their changes between members that test them. The runs have a frozen core, and on our test molecules r²SCAN's 2p shifts of Al, Si, P and S were on average 6 to 7% larger than all-electron PySCF's, by up to 0.6 eV, and some metals' were off by as large a share or more. A small shift whose initial- and final-state parts nearly cancel can be off by a larger one. A member with unlike atoms of an element gives the sort that its note names. Unless the quantity names an element, that atom can be of another element from one member to the next, as the one that binds comes first. Outside metals each face has its own zero, its vacuum level, so a change of binding energy between faces includes that of their potentials, and spectra wouldn't show it as it stands. Members can differ in their site and coverage, and their own records have the known errors."], "members": [{"member": "α-quartz SiO₂(0001) with 9.7 geminal silanols per nm²", "note": "2p3/2 of Al in AlCl3, bonded to 3 Cl, and to O of the surface; its sort is unchecked against measurements", "r²SCAN": 80.85, "HSE06": 80.81, "PBEsol": 80.57}, {"member": "α-quartz SiO₂(10-10) with 7.6 vicinal silanols per nm²", "note": "2p3/2 of Al in AlCl3, bonded to 3 Cl, and to O of the surface; its sort is unchecked against measurements", "r²SCAN": 81.01, "HSE06": 80.98, "PBEsol": 80.74}, {"member": "α-cristobalite SiO₂(101) with 4.9 single silanols per nm²", "note": "2p3/2 of Al in AlCl3, bonded to 3 Cl, and to O of the surface; its sort is unchecked against measurements", "r²SCAN": 81.06, "HSE06": 81.03, "PBEsol": 80.79}, {"member": "amorphous SiO₂ with 4.1 OH per nm²", "note": "2p3/2 of Al in AlCl3, bonded to 3 Cl, and to O of the surface; its sort is unchecked against measurements", "r²SCAN": 81.13, "HSE06": 81.1, "PBEsol": 80.87}], "agreement": {"margin": 0.1, "all methods": {"on_each_member's_sign": {"agree": 4, "disagree": 0}, "on_each_pair's_order": {"agree": 4, "disagree": 0, "too_close_to_tell": 2}}, "HSE06 against r²SCAN": {"on_each_member's_sign": {"agree": 4, "disagree": 0}, "on_each_pair's_order": {"agree": 4, "disagree": 0, "too_close_to_tell": 2}, "mean_difference": -0.0325, "mean_absolute_difference_as_percent_of_the_mean_size": 0.0, "mean_absolute_difference_in_changes_between_members_as_percent_of_their_mean_size": 3.4}, "PBEsol against r²SCAN": {"on_each_member's_sign": {"agree": 4, "disagree": 0}, "on_each_pair's_order": {"agree": 4, "disagree": 0, "too_close_to_tell": 2}, "mean_difference": -0.27, "mean_absolute_difference_as_percent_of_the_mean_size": 0.3, "mean_absolute_difference_in_changes_between_members_as_percent_of_their_mean_size": 6.7}}}, {"quantity": "shift from free AlCl3's Al bonded to 3 Cl, in eV", "methods_and_checks": ["Plane-wave PAW DFT in VASP 6.6.1, as the difference of total energies with and without a core hole, corrected on a surface for the hole's periodic images. Each functional takes the same structure, which r²SCAN+rVV10 in our DFT code relaxed, mostly from a learned potential's proposal. Each element's binding energies are tied to one measured line, so the functionals' agreement on their size shows little, and it's their changes between members that test them. The runs have a frozen core, and on our test molecules r²SCAN's 2p shifts of Al, Si, P and S were on average 6 to 7% larger than all-electron PySCF's, by up to 0.6 eV, and some metals' were off by as large a share or more. A small shift whose initial- and final-state parts nearly cancel can be off by a larger one. A member with unlike atoms of an element gives the sort that its note names. Unless the quantity names an element, that atom can be of another element from one member to the next, as the one that binds comes first. Outside metals each face has its own zero, its vacuum level, so a change of binding energy between faces includes that of their potentials, and spectra wouldn't show it as it stands. Members can differ in their site and coverage, and their own records have the known errors."], "members": [{"member": "α-quartz SiO₂(0001) with 9.7 geminal silanols per nm²", "note": "2p3/2 of Al in AlCl3, bonded to 3 Cl, and to O of the surface; counted from free AlCl3's Al bonded to 3 Cl; its sort is unchecked against measurements", "r²SCAN": -1.79, "HSE06": -1.83, "PBEsol": -1.84}, {"member": "α-quartz SiO₂(10-10) with 7.6 vicinal silanols per nm²", "note": "2p3/2 of Al in AlCl3, bonded to 3 Cl, and to O of the surface; counted from free AlCl3's Al bonded to 3 Cl; its sort is unchecked against measurements", "r²SCAN": -1.63, "HSE06": -1.66, "PBEsol": -1.66}, {"member": "α-cristobalite SiO₂(101) with 4.9 single silanols per nm²", "note": "2p3/2 of Al in AlCl3, bonded to 3 Cl, and to O of the surface; counted from free AlCl3's Al bonded to 3 Cl; its sort is unchecked against measurements", "r²SCAN": -1.58, "HSE06": -1.61, "PBEsol": -1.62}, {"member": "amorphous SiO₂ with 4.1 OH per nm²", "note": "2p3/2 of Al in AlCl3, bonded to 3 Cl, and to O of the surface; counted from free AlCl3's Al bonded to 3 Cl; its sort is unchecked against measurements", "r²SCAN": -1.51, "HSE06": -1.54, "PBEsol": -1.54}], "agreement": {"margin": 0.1, "all methods": {"on_each_member's_sign": {"agree": 4, "disagree": 0}, "on_each_pair's_order": {"agree": 4, "disagree": 0, "too_close_to_tell": 2}}, "HSE06 against r²SCAN": {"on_each_member's_sign": {"agree": 4, "disagree": 0}, "on_each_pair's_order": {"agree": 4, "disagree": 0, "too_close_to_tell": 2}, "mean_difference": -0.0325, "mean_absolute_difference_as_percent_of_the_mean_size": 2.0, "mean_absolute_difference_in_changes_between_members_as_percent_of_their_mean_size": 3.4}, "PBEsol against r²SCAN": {"on_each_member's_sign": {"agree": 4, "disagree": 0}, "on_each_pair's_order": {"agree": 4, "disagree": 0, "too_close_to_tell": 2}, "mean_difference": -0.0375, "mean_absolute_difference_as_percent_of_the_mean_size": 2.3, "mean_absolute_difference_in_changes_between_members_as_percent_of_their_mean_size": 7.9}}}, {"quantity": "Cl 2p3/2 binding energy from the clean face's vacuum level, in eV", "methods_and_checks": ["Plane-wave PAW DFT in VASP 6.6.1, as the difference of total energies with and without a core hole, corrected on a surface for the hole's periodic images. Each functional takes the same structure, which r²SCAN+rVV10 in our DFT code relaxed, mostly from a learned potential's proposal. Each element's binding energies are tied to one measured line, so the functionals' agreement on their size shows little, and it's their changes between members that test them. The runs have a frozen core, and on our test molecules r²SCAN's 2p shifts of Al, Si, P and S were on average 6 to 7% larger than all-electron PySCF's, by up to 0.6 eV, and some metals' were off by as large a share or more. A small shift whose initial- and final-state parts nearly cancel can be off by a larger one. A member with unlike atoms of an element gives the sort that its note names. Unless the quantity names an element, that atom can be of another element from one member to the next, as the one that binds comes first. Outside metals each face has its own zero, its vacuum level, so a change of binding energy between faces includes that of their potentials, and spectra wouldn't show it as it stands. Members can differ in their site and coverage, and their own records have the known errors."], "members": [{"member": "α-quartz SiO₂(0001) with 9.7 geminal silanols per nm²", "note": "2p3/2 of Cl in AlCl3, bonded to Al; its sort is unchecked against measurements", "r²SCAN": 204.76, "HSE06": 204.74, "PBEsol": 204.74}, {"member": "α-quartz SiO₂(10-10) with 7.6 vicinal silanols per nm²", "note": "2p3/2 of Cl in AlCl3, bonded to Al; the mean of 1 at 204.76 and 2 at 205.05 in r²SCAN; its sort is unchecked against measurements", "r²SCAN": 204.96, "HSE06": 204.95, "PBEsol": 204.96}, {"member": "α-cristobalite SiO₂(101) with 4.9 single silanols per nm²", "note": "2p3/2 of Cl in AlCl3, bonded to Al; the mean of 1 at 204.75 and 2 at 205.03 in r²SCAN; its sort is unchecked against measurements", "r²SCAN": 204.94, "HSE06": 204.92, "PBEsol": 204.94}, {"member": "amorphous SiO₂ with 4.1 OH per nm²", "note": "2p3/2 of Cl in AlCl3, bonded to Al; its sort is unchecked against measurements", "r²SCAN": 205.11, "HSE06": 205.11, "PBEsol": 205.13}], "agreement": {"margin": 0.1, "all methods": {"on_each_member's_sign": {"agree": 4, "disagree": 0}, "on_each_pair's_order": {"agree": 5, "disagree": 0, "too_close_to_tell": 1}}, "HSE06 against r²SCAN": {"on_each_member's_sign": {"agree": 4, "disagree": 0}, "on_each_pair's_order": {"agree": 5, "disagree": 0, "too_close_to_tell": 1}, "mean_difference": -0.0125, "mean_absolute_difference_as_percent_of_the_mean_size": 0.0, "mean_absolute_difference_in_changes_between_members_as_percent_of_their_mean_size": 6.5}, "PBEsol against r²SCAN": {"on_each_member's_sign": {"agree": 4, "disagree": 0}, "on_each_pair's_order": {"agree": 5, "disagree": 0, "too_close_to_tell": 1}, "mean_difference": 0.0, "mean_absolute_difference_as_percent_of_the_mean_size": 0.0, "mean_absolute_difference_in_changes_between_members_as_percent_of_their_mean_size": 11.2}}}, {"quantity": "shift from free AlCl3's Cl bonded to Al, in eV", "methods_and_checks": ["Plane-wave PAW DFT in VASP 6.6.1, as the difference of total energies with and without a core hole, corrected on a surface for the hole's periodic images. Each functional takes the same structure, which r²SCAN+rVV10 in our DFT code relaxed, mostly from a learned potential's proposal. Each element's binding energies are tied to one measured line, so the functionals' agreement on their size shows little, and it's their changes between members that test them. The runs have a frozen core, and on our test molecules r²SCAN's 2p shifts of Al, Si, P and S were on average 6 to 7% larger than all-electron PySCF's, by up to 0.6 eV, and some metals' were off by as large a share or more. A small shift whose initial- and final-state parts nearly cancel can be off by a larger one. A member with unlike atoms of an element gives the sort that its note names. Unless the quantity names an element, that atom can be of another element from one member to the next, as the one that binds comes first. Outside metals each face has its own zero, its vacuum level, so a change of binding energy between faces includes that of their potentials, and spectra wouldn't show it as it stands. Members can differ in their site and coverage, and their own records have the known errors."], "members": [{"member": "α-quartz SiO₂(0001) with 9.7 geminal silanols per nm²", "note": "2p3/2 of Cl in AlCl3, bonded to Al; counted from free AlCl3's Cl bonded to Al; its sort is unchecked against measurements", "r²SCAN": -1.67, "HSE06": -1.69, "PBEsol": -1.7}, {"member": "α-quartz SiO₂(10-10) with 7.6 vicinal silanols per nm²", "note": "2p3/2 of Cl in AlCl3, bonded to Al; the mean of 1 at -1.67 and 2 at -1.38 in r²SCAN; counted from free AlCl3's Cl bonded to Al; its sort is unchecked against measurements", "r²SCAN": -1.47, "HSE06": -1.48, "PBEsol": -1.48}, {"member": "α-cristobalite SiO₂(101) with 4.9 single silanols per nm²", "note": "2p3/2 of Cl in AlCl3, bonded to Al; the mean of 1 at -1.68 and 2 at -1.40 in r²SCAN; counted from free AlCl3's Cl bonded to Al; its sort is unchecked against measurements", "r²SCAN": -1.49, "HSE06": -1.5, "PBEsol": -1.51}, {"member": "amorphous SiO₂ with 4.1 OH per nm²", "note": "2p3/2 of Cl in AlCl3, bonded to Al; counted from free AlCl3's Cl bonded to Al; its sort is unchecked against measurements", "r²SCAN": -1.32, "HSE06": -1.32, "PBEsol": -1.31}], "agreement": {"margin": 0.1, "all methods": {"on_each_member's_sign": {"agree": 4, "disagree": 0}, "on_each_pair's_order": {"agree": 5, "disagree": 0, "too_close_to_tell": 1}}, "HSE06 against r²SCAN": {"on_each_member's_sign": {"agree": 4, "disagree": 0}, "on_each_pair's_order": {"agree": 5, "disagree": 0, "too_close_to_tell": 1}, "mean_difference": -0.01, "mean_absolute_difference_as_percent_of_the_mean_size": 0.7, "mean_absolute_difference_in_changes_between_members_as_percent_of_their_mean_size": 5.6}, "PBEsol against r²SCAN": {"on_each_member's_sign": {"agree": 4, "disagree": 0}, "on_each_pair's_order": {"agree": 5, "disagree": 0, "too_close_to_tell": 1}, "mean_difference": -0.0125, "mean_absolute_difference_as_percent_of_the_mean_size": 1.2, "mean_absolute_difference_in_changes_between_members_as_percent_of_their_mean_size": 12.1}}}, {"quantity": "shift from the substrate's own line, of a surface atom that the species has changed, in eV", "methods_and_checks": ["Plane-wave PAW DFT in VASP 6.6.1, as the difference of total energies with and without a core hole, corrected on a surface for the hole's periodic images. Each functional takes the same structure, which r²SCAN+rVV10 in our DFT code relaxed, mostly from a learned potential's proposal. Each element's binding energies are tied to one measured line, so the functionals' agreement on their size shows little, and it's their changes between members that test them. The runs have a frozen core, and on our test molecules r²SCAN's 2p shifts of Al, Si, P and S were on average 6 to 7% larger than all-electron PySCF's, by up to 0.6 eV, and some metals' were off by as large a share or more. A small shift whose initial- and final-state parts nearly cancel can be off by a larger one. A member with unlike atoms of an element gives the sort that its note names. Unless the quantity names an element, that atom can be of another element from one member to the next, as the one that binds comes first. Outside metals each face has its own zero, its vacuum level, so a change of binding energy between faces includes that of their potentials, and spectra wouldn't show it as it stands. Members can differ in their site and coverage, and their own records have the known errors."], "members": [{"member": "α-quartz SiO₂(0001) with 9.7 geminal silanols per nm²", "note": "1s of surface O bonded to H and Si, and to Al of the species; its sort is unchecked against measurements", "r²SCAN": 1.52, "HSE06": 1.54, "PBEsol": 1.42}, {"member": "α-quartz SiO₂(10-10) with 7.6 vicinal silanols per nm²", "note": "1s of surface O bonded to H and Si, and to Al of the species; its sort is unchecked against measurements", "r²SCAN": 1.32, "HSE06": 1.34, "PBEsol": 1.26}, {"member": "α-cristobalite SiO₂(101) with 4.9 single silanols per nm²", "note": "1s of surface O bonded to H and Si, and to Al of the species; its sort is unchecked against measurements", "r²SCAN": 2.04, "HSE06": 2.06, "PBEsol": 1.94}, {"member": "amorphous SiO₂ with 4.1 OH per nm²", "note": "1s of surface O bonded to H and Si, and to Al of the species; its sort is unchecked against measurements", "r²SCAN": 1.26, "HSE06": 1.28, "PBEsol": 1.22}], "agreement": {"margin": 0.1, "all methods": {"on_each_member's_sign": {"agree": 4, "disagree": 0}, "on_each_pair's_order": {"agree": 5, "disagree": 0, "too_close_to_tell": 1}}, "HSE06 against r²SCAN": {"on_each_member's_sign": {"agree": 4, "disagree": 0}, "on_each_pair's_order": {"agree": 5, "disagree": 0, "too_close_to_tell": 1}, "mean_difference": 0.02, "mean_absolute_difference_as_percent_of_the_mean_size": 1.3, "mean_absolute_difference_in_changes_between_members_as_percent_of_their_mean_size": 0.0}, "PBEsol against r²SCAN": {"on_each_member's_sign": {"agree": 4, "disagree": 0}, "on_each_pair's_order": {"agree": 5, "disagree": 0, "too_close_to_tell": 1}, "mean_difference": -0.075, "mean_absolute_difference_as_percent_of_the_mean_size": 4.9, "mean_absolute_difference_in_changes_between_members_as_percent_of_their_mean_size": 8.7}}}]}